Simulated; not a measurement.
{"formula": "Ti3V2N4", "space_group": "C2/m", "property": "relaxed structure and formation energy", "method": {"name": "r²SCAN", "program": "dft", "known_error": "On compounds other than oxides and halides in our tests, it missed measured formation enthalpies by 0.06 eV per atom and volumes by 1.6% on average. Its competing phases and elements may have used any of our builds. Put on one zero, their energies agreed within 0.13 meV per atom in nine of ten, but about one magnetic run in fifty ended in another state."}, "notes": ["A learned potential took the relaxation's first steps, and DFT finished it. No distortion of lower symmetry was looked for, except any that an order of spins or orbitals brings, so the crystal may be unstable against one.", "The hull is built from a list of measured and predicted phases of these elements, in the same method. Most of those were relaxed by a learned potential and then loosely by DFT, which in a few left the potential's cell as it was.", "In our tests the cohesive energies of 22 transition metals missed by 0.4 eV per atom on average, and a compound carries its elements' errors in proportion.", "The states at the Fermi level are averaged over about 0.1 eV.", "A label such as Ti1 counts that element's sites, in the structure's order.", "The formation energy is relative to ω-Ti (lower in r²SCAN than its usual form), bcc V and N₂ molecules.", "Our list of phases has no other structure of this formula, so none was compared."], "values": {"formation_energy_eV_per_atom": -1.622, "energy_above_hull_meV_per_atom": 38, "cohesive_energy_eV_per_atom": 6.35, "band_gap_eV": 0.0, "states_at_fermi_level_per_eV_per_atom": 0.24, "unenhanced_sommerfeld_coefficient_mJ_per_K2_per_mol_of_atoms": 0.57, "density_g_per_cm3": 5.58, "volume_Å3_per_atom": 9.97, "magnetic_order": "none", "dimensions_of_bonding": 3, "is_polar": false, "nearest_neighbours_Å": {"V–N": 1.97, "Ti–N": 2.05}, "neighbours": {"Ti1": "6 N (2 at 2.05 and 4 at 2.10 Å), 4 V at 2.89 Å and 8 Ti (2 at 2.95, 2 at 2.96 and 4 at 3.02 Å) [TiN₆ octahedron]", "Ti2": "5 N (2 at 2.08, 2 at 2.10 and 1 at 2.16 Å), 5 V (1 at 2.85, 2 at 2.91 and 2 at 2.99 Å) and 7 Ti at 2.95 to 3.12 Å", "V": "4 N (1 at 1.97, 2 at 2.01 and 1 at 2.09 Å), 4 V (2 at 2.60 and 2 at 2.95 Å) and 7 Ti at 2.85 to 2.99 Å", "N1": "3 V (1 at 1.97 and 2 at 2.01 Å) and 3 Ti (1 at 2.05 and 2 at 2.10 Å)", "N2": "5 Ti (2 at 2.08, 2 at 2.10 and 1 at 2.16 Å) and 1 V at 2.09 Å"}, "lowest_mixture_of_other_formulas": [{"formula": "TiN", "space_group": "Fm-3m", "share_of_atoms": 0.667, "formation_energy_eV_per_atom": -1.943, "structure_is_from": "the Materials Project"}, {"formula": "V2N", "space_group": "P-31m", "share_of_atoms": 0.333, "formation_energy_eV_per_atom": -1.094, "structure_is_from": "the Materials Project"}], "energy_above_that_mixture_meV_per_atom": 38}, "structure": {"cell": {"a": 9.771, "b": 2.947, "c": 7.384, "beta": 122.43}, "sites": [["Ti", "2a", 0, 0, 0], ["Ti", "4i", 0.1809, 0, 0.7817], ["V", "4i", 0.379, 0, 0.6064], ["N", "4i", 0.2085, 0, 0.2993], ["N", "4i", 0.3999, 0, 0.098]], "relaxed_in": "r²SCAN", "before_relaxation": {"source": "a calculated one from the Alexandria database", "space_group": "C2/m", "cell": {"a": 9.827, "b": 2.97, "c": 7.402, "beta": 122.23}, "sites": [["Ti", "2a", 0, 0, 0], ["Ti", "4i", 0.1847, 0, 0.7854], ["V", "4i", 0.3808, 0, 0.608], ["N", "4i", 0.2083, 0, 0.3014], ["N", "4i", 0.3997, 0, 0.0988]]}}, "notes_on_the_results": {"notes": ["Through its 6 N, Ti1 shares edges with 8 Ti and 4 V, and corners with 4 Ti (Ti–N–Ti 175°) and 2 V. Through its 5 N, Ti2 shares edges with 7 Ti and 1 V, and corners with 2 Ti (Ti–N–Ti 175°) and 7 V. Through its 4 N, V shares edges with 3 Ti and 2 V, and corners with 8 Ti and 2 V (V–N–V 95°).", "The relaxed crystal is itself among the listed phases, one from Alexandria.", "No lower state came from starting with parallel or opposed spins.", "It has no gap, as the valence and conduction bands overlap, by at least 0.38 eV."]}, "run_times": {"relaxation_and_ground_state": ["The learned potential PET-OMat, first guess at the structure, which DFT may not use (9 atoms): 11 s on 4 vCPUs (AMD EPYC).", "r²SCAN single point, 4 runs (9 atoms): from 16 s (400 k-points, light settings) to 19 s (108 k-points, spin-polarised) on 4 vCPUs (Intel Xeon), summing to 68 s.", "r²SCAN single point, 9 runs: from 10 s (9 atoms, 400 k-points, spin-polarised, light settings) to 33 s (18 atoms, 200 k-points, spin-polarised, light settings) on 16 vCPUs (Intel Xeon), summing to 2.6 min.", "r²SCAN relaxation (9 atoms, 432 k-points, 6 steps): 14 s on 16 vCPUs (Intel Xeon).", "r²SCAN single point with band energies, 2 runs (9 atoms, 525 k-points): 17 s (bands at 637 k-points) and 39 s (bands at 2,257 k-points) on 16 vCPUs (Intel Xeon).", "r²SCAN single point with band energies, 2 runs (9 atoms, 525 k-points, bands at 30 k-points): 28 to 29 s each on 4 vCPUs (Intel Xeon).", "Together these used 69 vCPU-minutes."]}}